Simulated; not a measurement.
{"formula": "MgCr2Al10", "space_group": "Cmcm", "property": "Bader charges", "method": {"name": "r²SCAN, with Bader's analysis of the density", "program": "our DFT code", "known_error": "In our tests on over 100 crystals, our DFT code's and VASP's mean charges of an element differed by 0.01 e in the median, and by about 0.3 e at most, in perchlorates, where our DFT code's match a calculation with all the electrons."}, "notes": ["Sites are numbered by element in the order of the structure's list, and are given only where an element's atoms differ by 0.05 e or more.", "A Bader charge is not an oxidation state: in a salt it's usually smaller, and in an alloy it also counts how the atoms share the space.", "Our own script averages the atoms' charges, and gives any maximum of the density on a bond between two like atoms of a non-metal or metalloid to those atoms.", "Electrons between the atoms, as in an electride, count as an atom's unless the density has a maximum there.", "The remaining notes are on the crystal's structure and ground state.", "r²SCAN puts the magnetic metals Cr, Fe and Co too low in energy beside many of their compounds, so one that has been made can seem unstable, most of all where that element is among its competing phases.", "r²SCAN can give a metal moments that are too large, or that the real one lacks, and can choose the wrong order."], "structure": {"cell": {"a": 9.026, "b": 10.418, "c": 9.022}, "sites": [["Mg", "4c", 0, 0.1376, 0.25], ["Cr", "8d", 0.25, 0.25, 0], ["Al", "8e", 0.2318, 0, 0], ["Al", "8f", 0, 0.1458, 0.5982], ["Al", "8f", 0, 0.3745, 0.0372], ["Al", "8g", 0.152, 0.6296, 0.25], ["Al", "8g", 0.2216, 0.3651, 0.25]], "relaxed_in": "r²SCAN", "starting_structure": "a calculated one from the Alexandria database"}, "values": {"mean_charges_e": {"Mg": 1.59, "Cr": -1.1, "Al": 0.06}, "charges_of_unlike_sites_e": {"Al1": 0.15, "Al2": -0.02, "Al3": 0.09, "Al4": 0.14, "Al5": -0.05}, "mean_basin_volumes_Å3": {"Mg": 7.0, "Cr": 19.1, "Al": 16.7}}, "ground_state": {"method": "r²SCAN", "program": "our DFT code", "energy_above_hull_meV_per_atom": 78, "magnetic_order": "ferromagnetic"}, "run_times": {"this_property": ["Our DFT code, r²SCAN single point with Bader charges (26 atoms, 240 k-points, spin-polarised): 3.6 min on 16 vCPUs (Intel Xeon)."]}}